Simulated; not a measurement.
{"formula": "CsGdCdSe3", "space_group": "Cmcm", "property": "electric field gradients and quadrupole couplings", "method": {"name": "r²SCAN+rVV10", "program": "dft", "known_error": "In our tests on 74 crystals, none a known magnet or with a U, 83 quadrupole couplings lay typically 10% from the measured ones, but small ones can be far off, and in four salts with nearly degenerate d orbitals Fe's Mössbauer splittings were mostly 1.6 to 3 times too large."}, "notes": ["The gradients are for atoms at rest. Vzz is the tensor's principal value of largest size. A coupling is the size of eQVzz/h, for the isotope's tabulated quadrupole moment Q (Stone, IAEA, INDC(NDS)-0833, 2021). A site's number counts its element's sites in the structure's order.", "Spin–orbit coupling is left out, which can move the gradients at and beside Gd. In our tests it moved some heavy elements' by next to nothing, and Bi's in Bi₂Se₃ by over half.", "The gradient at Gd is less sure than the known error says: in our tests on three metals, Gd's was 0.4 to 1.6 times the measured one.", "The gradients are those of the magnetic state, whose order, uneven filling of the orbitals or slight distortion can give a site a gradient or an asymmetry that the structure's symmetry forbids. Where it makes a site's atoms differ, the largest is given. An NQR line leaves out the hyperfine field of that order, which would split it.", "The remaining notes are on the crystal's structure and ground state.", "The gap in r²SCAN+rVV10 is typically 20 to 30% too narrow, by our tests.", "r²SCAN+rVV10 can choose the wrong magnetic order, or give one to a crystal that really has none."], "caution": "Some of these results are doubtful; see the notes after them.", "structure": {"cell": {"a": 4.281, "b": 15.797, "c": 11.156}, "sites": [["Cs", "4c", 0, 0.2571, 0.25], ["Gd", "4a", 0, 0, 0], ["Cd", "4c", 0, 0.5423, 0.25], ["Se", "4c", 0, 0.9403, 0.25], ["Se", "8f", 0, 0.3782, 0.5463]], "relaxed_in": "r²SCAN+rVV10", "starting_structure": "a measured one from the Crystallography Open Database"}, "values": {"sites": {"Cs": {"Vzz_1e21_V_per_m2": 4.82, "asymmetry": 0.18, "Vzz_axis": "along a", "isotope": "133Cs", "quadrupole_coupling_size_MHz": 0.399, "highest_NQR_line_MHz": 0.085}, "Gd": {"Vzz_1e21_V_per_m2": 7.38, "asymmetry": 0.47, "isotope": "155Gd", "quadrupole_coupling_size_MHz": 226, "highest_NQR_line_MHz": 117}, "Cd": {"Vzz_1e21_V_per_m2": -7.2, "asymmetry": 0.03}, "Se1": {"Vzz_1e21_V_per_m2": -9.27, "asymmetry": 0.87}, "Se2": {"Vzz_1e21_V_per_m2": 17.0, "asymmetry": 0.09}}}, "ground_state": {"method": "r²SCAN+rVV10", "program": "dft", "energy_above_hull_meV_per_atom": 0, "magnetic_order": "antiferromagnetic"}, "notes_on_the_results": {"notes": ["Where the asymmetry is near 1, Vzz's sign and axis say little."]}, "run_times": {"this_property": ["r²SCAN+rVV10 single point with electric field gradients (24 atoms, 72 k-points, spin-polarised): 1.7 min on 16 vCPUs (AMD EPYC)."]}}